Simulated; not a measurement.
{"formula": "Ca2BiF", "space_group": "P2_1/c", "property": "point defect", "of": {"defect": "O on Bi's site"}, "method": {"name": "r²SCAN+rVV10 supercell at one k-point, searched from several starting structures in PBEsol, corrected for its size, and set against HSE06's band edges", "program": "VASP 6.6.1, with our DFT code for the band edges and the permittivity, and pydefect 0.10.1 for the correction"}, "notes": ["Charges from +1 to −3 were calculated, in a supercell of 48 atoms whose images lie 9.7 Å apart. There, at one mean-value k-point, away from Γ, VASP relaxed 18 defect structures with PBEsol, and then, with r²SCAN+rVV10, the best at each charge that the defect held. A relaxation stops, often at its first step in the second functional, once it is predicted to gain under 4 meV more in the first or 8 meV in the second, and that gain is counted. One that runs out of steps may have up to 50 meV left. The size correction (after Kumagai and Oba) uses a static permittivity of 13 to 29 by axis.", "F₂ and O₂ are taken as no richer than at 1000 K and 1 bar, and all else is at 0 K.", "The remaining notes are on the crystal's structure and ground state.", "Without spin–orbit coupling, the gap in r²SCAN+rVV10 of a compound of Pb, Bi or Po can be far wider than the real one, as it is in PbTe and Bi₂Te₃.", "With spin–orbit coupling a gap in r²SCAN+rVV10 is usually too narrow, so it needn't be nearer the real one than the gap without."], "caution": "Some of these results are doubtful; see the notes after them.", "structure": {"cell": {"a": 9.001, "b": 6.67, "c": 7.064, "beta": 101.91}, "sites": [["Ca", "4e", 0.0428, 0.2398, 0.3807], ["Ca", "4e", 0.3574, 0.5064, 0.2185], ["Bi", "4e", 0.2821, 0.5113, 0.688], ["F", "4e", 0.0993, 0.0449, 0.6561]], "relaxed_in": "r²SCAN+rVV10", "starting_structure": "a calculated one from the Alexandria database"}, "values": {"host_band_gap_eV": 1.56, "stable_charges": [1, 0, -1], "transition_levels": [{"charges": "+1/0", "above_valence_band_eV": 1.0, "below_conduction_band_eV": 0.56}, {"charges": "0/-1", "above_valence_band_eV": 1.13, "below_conduction_band_eV": 0.43}], "formation_energy_with_fermi_level_at_valence_band_top_eV": {"+1": 1.59, "0": 2.59, "-1": 3.72, "-2": 5.47, "-3": 7.67}, "formation_energy_with_fermi_level_in_mid_gap_eV": 2.37, "growth_for_these_energies": {"favours_the_defect": "most", "chemical_potentials_from_elements_at_0_K_eV": {"O": -6.37, "Bi": -1.96}, "in_equilibrium_with": ["the phases into which the crystal would decompose, in its place", "solid CaF₂ from the Materials Project", "solid Ca₅Bi₃F (structure by analogy)", "solid Ca₅Bi₃ from the Materials Project", "solid Ca₄Bi₂O from the Materials Project"]}, "unpaired_electrons": {"+1": 0, "0": 1, "-1": 0}, "capture_of_a_carrier": {"charge_before": 0, "captures": "hole", "zero_phonon_line_eV": 1.0, "relaxation_energy_eV": 0.4, "mean_phonon_energy_meV": 24, "huang_rhys_factor": 16.6, "classical_barrier_to_nonradiative_capture_eV": 0.22, "emission_peak_if_radiative_eV": 0.6, "emission_width_at_300_K_eV": 0.35}}, "ground_state": {"method": "r²SCAN+rVV10", "program": "our DFT code", "energy_above_hull_meV_per_atom": 18, "magnetic_order": "none"}, "notes_on_the_results": {"notes": ["Aligned by the mean electrostatic potential, HSE06's valence-band top lies 0.11 eV below r²SCAN+rVV10's, and its conduction-band bottom level with r²SCAN+rVV10's, whose gap is 1.45 eV with the supercell's settings. These values leave out spin–orbit coupling, which narrows the ground state's gap by 0.42 eV. Unless it is said below, a deep level stays put while those edges move, so its depth changes by that edge's shift.", "At a charge of +1, it has 3 Ca at 2.16 to 2.19 Å and 3 F at 2.82 to 3.35 Å, where Bi had 8 Ca at 3.18 to 3.67 Å and 3 F at 3.50 to 3.82 Å (of which 5 Ca are now 4.12 to 4.74 Å away), and lies 1.5 Å off the site. At a charge of 0, with one unpaired electron and 43% of the atoms' spin on one O and two Ca, it has 3 Ca at 2.14 to 2.17 Å and 3 F at 2.77 to 3.32 Å, where Bi had 8 Ca at 3.18 to 3.67 Å and 3 F at 3.50 to 3.82 Å (of which 5 Ca are now 4.14 to 4.81 Å away), and lies 1.7 Å off the site. At a charge of −1, it has 4 Ca at 2.22 to 2.32 Å and 3 F at 2.80 to 3.36 Å, where Bi had 8 Ca at 3.18 to 3.67 Å and 3 F at 3.50 to 3.82 Å (of which 4 Ca are now 4.35 to 4.90 Å away), and lies 1.7 Å off the site, and one Ca atom has moved 1.7 Å towards the defect's site.", "These energies put the crystal 18 meV per atom above its competing phases of other formulas, which is within the functional's error, so it is taken as level with them, which narrows the chemical potentials' range or fixes them.", "At a charge of 0 the defect can capture a hole from the valence-band top, which frees 1.00 eV. The atoms then move, by 3.4 amu^½ Å in mass-weighted distance, and give 0.40 eV to phonons, so the emission peaks at 0.60 eV. Of that relaxation, 0.14 eV is the correction for the cell's size, mostly for the ions' polarisation beyond it. The motion and its forces are only those within the cell. By the forces that set off that motion, the phonons' mean energy is 24 meV, and so the Huang–Rhys factor is 17. That makes the band 0.23 eV wide at half its height in the cold, and 0.35 eV at 300 K. The two states' parabolas cross 0.22 eV up, which is the classical barrier to capture without light. Any error in HSE06's gap passes into these energies. Stiff modes rule the phonons' mean energy, so the Huang–Rhys factor is a lower bound. In our tests in GaN, this method's emission peaks were 0.15 to 0.9 eV too low.", "At a charge of −3, where it isn't stable, the last carriers may be the band's own, which only so small a cell holds near the defect. The charge 0 is stable by only 0.07 eV, which is within this method's error, so it may not be stable at all. Only the nearest neighbours are listed, so longer bonds may be left out."], "on_the_method": {"known_error": "Twenty donors' levels were 0.15 eV from measured ones on average, but the seven deeper than 0.1 eV were 0.4 off and the worst 1.4; formation energies were 0.5 eV off for Schottky and Frenkel pairs, nearly all in halides, and a like calculation of neutral oxygen vacancies was 0.8 eV off."}}, "run_times": {"this_property": ["Our DFT code, r²SCAN single point (16 atoms, 24 k-points): 14 s on 4 vCPUs (AMD EPYC).", "Our DFT code, r²SCAN single point (16 atoms, 90 k-points): 11 s on 16 vCPUs (AMD EPYC).", "Our DFT code, r²SCAN single point with band energies (16 atoms, 24 k-points, bands at 74 k-points): 17 s on 16 vCPUs (AMD EPYC).", "Our DFT code, r²SCAN single point with band energies, 3 runs (16 atoms): from 17 s (24 k-points, bands at 10 k-points) to 24 s (24 k-points, bands at 22 k-points) on 4 vCPUs (AMD EPYC), summing to 62 s.", "Our DFT code, HSE06 single point with band energies (16 atoms, 40 k-points, bands at 2 k-points): 2.1 min on 32 vCPUs (AMD EPYC).", "Our DFT code, r²SCAN DFPT Γ-point phonons, permittivity and Born charges with their ground state (16 atoms, 36 k-points, 100-point k-mesh for the density and further k-points of its own for the field's response): 2.0 min on 16 vCPUs (AMD EPYC).", "pydefect, finite-size charge corrections, 21 runs: 2 to 3 s each on 4 vCPUs (AMD EPYC), summing to 46 s.", "Its runs, timed or not, include those on the perfect crystal, and any on an element, but not those behind its hull of competing phases."]}}